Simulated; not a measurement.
{"formula": "GaAs", "space_group": "F-43m", "property": "the phonon spectrum, its stability, and the vibrational entropy and zero-point energy", "method": {"name": "harmonic phonons, starting from the crystal as relaxed in r²SCAN", "program": "dft", "settings": {"functional": "PBEsol"}, "run_in": "PBEsol", "as_run": ["The crystal was first relaxed again in that method, from 22.74 to 22.65 Å³ per atom.", "The LO–TO splitting is from Born charges and ε∞ found by perturbation theory with PBEsol."], "by_quantity": ["standard entropy: PBEsol, harmonic, at 298 K, on the crystal relaxed again in that", "heat capacity: PBEsol, harmonic, at constant volume, at 298 K, on the crystal relaxed again in that", "highest phonon at Γ without LO–TO splitting: PBEsol, harmonic, on the crystal relaxed again in that"], "in_general": "Force constants come from frozen waves, after relaxing the crystal again if the functional is another, and the LO–TO splitting from Born charges. Anharmonicity is left out, so a structure that heat keeps stable can have imaginary modes. Soft modes depend strongly on the cell, and therefore on the functional. Nine in ten simple crystals' entropies lie within 6% of measured ones (76 tests; CRC Handbook; Robie and Hemingway, 1995). The DFT code gives the forces and Born charges. Our own scripts find the force constants and frequencies at the calculated wavevectors. phonopy interpolates between them, and the scripts sum over its modes."}, "notes": ["Harmonic phonons with PBEsol, by frozen waves at 8 distinct wavevectors, interpolated by phonopy from a superlattice that is at least 16 Å across. The crystal was first relaxed again in that method, from 22.74 to 22.65 Å³ per atom. The LO–TO splitting is from Born charges and ε∞ found by perturbation theory with PBEsol.", "Dispersion: every mode's frequency in cm⁻¹ along three lines from Γ, in the reciprocal axes of the conventional cell, up to the wave that doubles the primitive cell. A point with * is interpolated. At ζ = 0 the modes have the field of a long wave along that line."], "structure": {"cell": {"a": 5.666}, "sites": [["Ga", "4a", 0, 0, 0], ["As", "4c", 0.25, 0.25, 0.25]], "relaxed_in": "r²SCAN", "starting_structure": "a measured one from the Crystallography Open Database"}, "values": {"has_no_imaginary_phonon_by_PBEsol": true, "lowest_optical_phonon_at_Γ_(negative_if_imaginary)_by_PBEsol_in_cm⁻¹": 263, "highest_phonon_at_Γ_without_the_LO_shift_by_PBEsol_in_cm⁻¹": 263, "lowest_phonon_among_the_waves_that_double_the_cell_(negative_if_imaginary)_by_PBEsol_in_cm⁻¹": 58, "most_imaginary_phonon_(negative_or_0_if_there_is_none)_by_PBEsol_in_cm⁻¹": 0, "top_of_the_phonon_spectrum_by_PBEsol_in_cm⁻¹": 280, "mean_phonon_frequency_by_PBEsol_in_cm⁻¹": 177, "ratio_of_the_lowest_phonon_gap's_upper_edge_to_its_lower_(1_if_there_is_no_gap)_by_PBEsol": 1, "zero-point_energy_by_PBEsol_in_meV_per_atom": 32.9, "vibrational_entropy_at_298_K_by_PBEsol_in_J/(K·mol_of_atoms)": 33.1, "harmonic_heat_capacity_at_298_K_by_PBEsol_in_J/(K·mol_of_atoms)": 23.2}, "notes_on_the_results": {"notes": ["Structure in PBEsol: {\"group\": \"F-43m\", \"cell\": {\"a\": 5.658}, \"sites\": [[\"Ga\", \"4a\", 0, 0, 0], [\"As\", \"4c\", 0.25, 0.25, 0.25]]} Neighbours: Ga has 4 As at 2.45 Å [GaAs₄ tetrahedron]. As has 4 Ga at 2.45 Å.", "Stability: no mode is imaginary at the wavevectors that were calculated, and the interpolation finds none between them, though it can miss a weak instability to a uniform strain.", "At Γ the optical modes are at 263 (×3) cm⁻¹. That is without the field of a longitudinal wave, with which the highest is 280 cm⁻¹. No mode elsewhere is higher.", "On the zone's boundary, where a wave doubles the cell, the lowest mode at each point is 58 cm⁻¹ at L and 73 cm⁻¹ at X. The softest has 51% of its kinetic energy on Ga and 49% on As, and moves the atoms mostly across the wavevector.", "The spectrum has no gap wider than 6 cm⁻¹.", "The mean frequency is 177 cm⁻¹. By element it is 172 for Ga and 182 for As. At 298 K the root-mean-square displacement along one axis is 0.098 Å for Ga and 0.091 Å for As.", "The zero-point energy is 32.9 meV per atom, and the vibrational free energy, with it, is −20 meV per atom at 298 K, −153 at 600 K and −388 at 1000 K. At 298 K the entropy is 33.1 and the heat capacity at constant volume 23.2 J/(K·mol of atoms), which is 93% of 3R. These leave out anharmonicity and thermal expansion.", "Along (ζ, 0, 0), ζ = 0: 0 (×3), 263 (×2), 280; ζ = 1/4*: 40 (×2), 68, 258 (×2), 278; ζ = 1/2: 66 (×2), 128, 250 (×2), 271; ζ = 3/4*: 74 (×2), 180, 246 (×2), 254; ζ = 1: 73 (×2), 216, 231, 247 (×2).", "Along (ζ, ζ, 0), ζ = 0: as above; ζ = 1/4*: 41, 61, 96, 258, 258, 271; ζ = 1/2: 70, 98, 155, 230, 250, 264; ζ = 3/4*: 79, 98, 196, 210, 247, 260; ζ = 1: 73 (×2), 216, 231, 247 (×2).", "Along (ζ, ζ, ζ), ζ = 0: as above; ζ = 1/8*: 29 (×2), 66, 261 (×2), 277; ζ = 1/4: 49 (×2), 126, 257 (×2), 267; ζ = 3/8*: 57 (×2), 174, 248, 255 (×2); ζ = 1/2: 58 (×2), 202, 231, 255 (×2)."]}, "run_times": {"this_calculation": ["PBEsol single point, 8 runs: from 1 s (2 atoms, 9×9×9 k-mesh) to 57 s (4 atoms, 864 k-points) on 4 vCPUs (Intel Xeon), summing to 2.6 min.", "PBEsol single point, 10 runs (8 atoms, 432 k-points): 11 to 29 s each on 16 vCPUs (Intel Xeon), summing to 2.6 min.", "PBEsol relaxation (2 atoms, 7×7×7 k-mesh, 4 steps): 4 s on 4 vCPUs (Intel Xeon).", "PBEsol single point with band energies, 3 runs (2 atoms, 8×8×8 k-mesh): from 1 s (bands at 9 k-points) to 9 s (bands at 96 k-points) on 4 vCPUs (Intel Xeon), summing to 14 s.", "PBEsol DFPT permittivity and Born charges with their ground state (2 atoms, 9×9×9 k-mesh, 12×12×12 non-uniform k-mesh for the field's response in a reduced basis): 15 s on 4 vCPUs (Intel Xeon).", "phonopy, phonon spectrum and thermal properties from given force constants (2 atoms): 2 s on 4 vCPUs (AMD EPYC).", "phonopy, phonon dispersion from given force constants (2 atoms): 2 s on 4 vCPUs (AMD EPYC).", "Together these used 54 vCPU-minutes."]}}